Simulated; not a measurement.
{"formula": "MoSI", "space_group": "F-43m", "property": "spin–orbit splittings at the band edges", "method": {"name": "r²SCAN with spin–orbit coupling", "program": "dft", "known_error": "In our tests on 11 semiconductors with no atom heavier than tellurium, r²SCAN's split-off energies were typically 5% under the measured ones (in Carrier and Wei, arXiv:cond-mat/0403409), while its gaps are usually too narrow, and its spin splittings have had only one test against measurement (Sakano et al., arXiv:1205.3005)."}, "notes": ["The bands, and so the gap, were made self-consistent with spin–orbit coupling, with no atom moved.", "Coordinates of k are in the reciprocal axes of the conventional cell."], "values": {"r²SCAN_gap_without_the_coupling_eV": 1.08, "r²SCAN_gap_with_the_coupling_eV": 1.05, "valence_top_at": "near k = (0.17, 0, 0)", "conduction_bottom_at": "X", "valence_split_off_energy_eV": 0.019, "valence_spin_splitting_meV": 0, "conduction_spin_splitting_meV": 0, "conduction_spin_splitting_coefficient_α_eV_Å": "under 0.05"}, "structure": {"cell": {"a": 10.471}, "sites": [["Mo", "16e", 0.0939, 0.0939, 0.0939], ["S", "16e", 0.8738, 0.8738, 0.8738], ["I", "16e", 0.3736, 0.3736, 0.3736]], "relaxed_in": "r²SCAN", "starting_structure": "a calculated one from the Materials Project"}, "ground_state": {"method": "r²SCAN", "program": "dft", "energy_above_hull_meV_per_atom": 0, "magnetic_order": "none"}, "notes_on_the_results": {"notes": ["Without the coupling, the valence edge at Γ is a threefold level. With it, the edge there is fourfold, counting spins, and a twofold level lies 19 meV lower, which is the split-off energy.", "Without the coupling, the conduction edge isn't a threefold level that lies clear of the other bands, so it gets no split-off energy.", "Spins at the valence edge: the band's two branches lie within 1 meV of each other. The edge lies 0.100 Å⁻¹ from Γ, where time reversal makes them meet, and 9.1 meV higher than the band there. That is more than the splitting, so the edge has been moved by something else, and no linear coefficient describes it.", "Spins at the conduction edge: the band's two branches lie within 1 meV of each other. Near X they have no splitting that is linear in k, or one with a coefficient under 0.05 eV Å. The fit gives about 0.038, which is too small to be resolved here.", "The remaining notes are on the crystal's structure and ground state.", "At its size, the gap in r²SCAN is typically 20 to 40% too narrow, by our tests, and can be under half the real one."]}, "run_times": {"this_property": ["r²SCAN+SOC single point with band energies (12 atoms, 3×3×3 k-mesh, with a search for the band edges over many further k-points): 30 s on 16 vCPUs (Intel Xeon)."]}}